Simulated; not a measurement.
{"formula": "Cu2Ga2TeSe3", "space_group": "C2", "property": "surface energy and band edges", "of": {"face": "(0 0 1)", "terminations": ["Cu, with Te at 0.67 Å beneath it as cut", "Se, with Ga at 0.71 Å beneath it as cut"]}, "method": {"name": "r²SCAN on a slab, with HSE06 for the band edges that are marked so", "program": "dft", "known_error": "In our tests on ten faces, ionisation energies were on average 0.4 eV off in HSE06 and 0.8 in r²SCAN, and up to 1.1 and 1.7 too low (MgO), and seven faces' affinities 0.3 and 0.4 eV off on average, and up to 0.9 and 1.2; the surface energy is untested."}, "notes": ["The cut breaks 8.3 Cu–Se (2.41 to 2.43 Å) and 2.8 Ga–Te (2.60 Å) bonds per nm², for the two new faces together.", "The slab's two sides differ, so its energy and stress are their means, and any pair of numbers is in the order of the terminations.", "The slab is bare and stoichiometric. A learned potential (PET-OMat) chose its cut and starting positions, from which r²SCAN relaxed it, with its middle held. A reconstruction may have been missed.", "The values leave out spin–orbit coupling.", "The remaining notes are on the crystal's structure and ground state.", "r²SCAN puts Cu's and Ag's filled d levels too high, so such a compound's gap is typically 0.6 to 1.1 eV too narrow, and can close."], "caution": "Some of these results are doubtful; see the notes after them.", "structure": {"cell": {"a": 12.648, "b": 5.708, "c": 5.725, "beta": 116.41}, "sites": [["Cu", "4c", 0.1316, 0, 0.8688], ["Ga", "4c", 0.1282, 0.5232, 0.388], ["Te", "2a", 0, 0.2506, 0], ["Se", "2b", 0, 0.7701, 0.5], ["Se", "4c", 0.2498, 0.2641, 0.7513]], "relaxed_in": "r²SCAN", "starting_structure": "a calculated one from the Open Quantum Materials Database", "slab": {"atoms": 32, "thickness_A": 20.5, "surface_cell": {"a": 5.71, "b": 6.94, "gamma": 65.7}}}, "values": {"mean_surface_energy_J_per_m2": 0.43, "ionisation_energy_eV": [4.85, 5.15], "electron_affinity_eV": [4.28, 4.58], "ionisation_energy_hse06_eV": [5.36, 5.63], "electron_affinity_hse06_eV": [4.06, 4.34], "mean_tensile_surface_stress_averaged_over_directions_N_per_m": 0.3, "outer_atoms_move_out_from_slab_middle_A": [{"Cu": -1.02}, {"Se": -0.1}]}, "ground_state": {"method": "r²SCAN", "program": "dft", "energy_above_hull_meV_per_atom": 14, "magnetic_order": "none"}, "notes_on_the_results": {"notes": ["Relaxing moves Cu atoms by up to 1.3 Å, so the values are of a face that has rearranged, and may no longer end as it was cut."]}, "run_times": {"this_property": ["The learned potential PET-OMat, first guess at the structure, which DFT may not use (8 atoms): 10 s on 4 vCPUs (AMD EPYC).", "The learned potential PET-OMat, screening and relaxations of candidate slabs, 3 runs (at most 128 atoms): from 47 s (1 face) to 6.5 min (15 faces) on 16 vCPUs, summing to 8.2 min.", "r²SCAN single point, 15 runs (25 k-points, cell with vacuum): from 36 s (24 atoms) to 82 s (40 atoms) on 16 vCPUs (AMD EPYC), summing to 14 min.", "r²SCAN single point, 8 runs: from 23 s (8 atoms, 175 k-points) to 62 s (24 atoms, 9 k-points, cell with vacuum) on 4 vCPUs (AMD EPYC), summing to 6.5 min.", "r²SCAN relaxation in a fixed cell, 10 runs (16 k-points, cell with vacuum): from 38 s (32 atoms, 4 steps) to 2.4 min (40 atoms, 6 steps) on 16 vCPUs (AMD EPYC), summing to 9.6 min.", "r²SCAN single point with band energies, 5 runs (25 k-points, cell with vacuum): from 80 s (32 atoms, bands at 29 k-points) to 2.5 min (40 atoms, bands at 20 k-points) on 16 vCPUs (AMD EPYC), summing to 8.9 min.", "r²SCAN single point with band energies, 2 runs (8 atoms, bands at 1 k-point): 12 s (75 k-points) and 19 s (5×5×5 k-mesh) on 4 vCPUs (AMD EPYC).", "HSE06 single point (8 atoms, 75 k-points): 22 s on 16 vCPUs (AMD EPYC).", "HSE06 single point, 5 runs (24 atoms, 9 k-points, cell with vacuum): 7.2 to 13 min each on 16 vCPUs (AMD EPYC), summing to 49 min.", "Together these used 25 vCPU-hours.", "These runs were for 5 cuts of its faces together."]}}